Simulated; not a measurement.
{"what": "One Ar atom of 25 eV hits a rearranged form of amorphous SiO₂ with OH, along the normal, as an ion from a plasma would", "aimed_at": "a point 0.1 Å from the highest Si atom", "series": "Other records change one of the energy, the projectile, the angle, the aim and the surface.", "method": "Born–Oppenheimer dynamics on r²SCAN forces from plane-wave PAW DFT in VASP, at a cutoff of 400 eV, with the PAW files O_GW_new, Si_GW, H_GW and Ar_GW, the Γ point, Gaussian smearing of 0.08 eV and no dipole correction. Our script moved the atoms by velocity Verlet, with a varying time step. The slab was relaxed in r²SCAN, to forces of 0.09 eV/Å, and starts at rest, with no thermal or zero-point motion. The Ar arrives as a neutral atom with 25 eV far from the surface, and stands for an ion that has been neutralised on its way in. The atoms at the slab's back are on weak springs, with friction and a mass of at least 16 daltons, so that they take up the shock as a deep solid would. Atoms over 6.8 Å to the side of the first contact have a weaker friction, which takes up what would have spread sideways, unless the projectile has touched them or they're off their sites. Spin-polarised states are tried as atoms come loose. They're also tried every 70 steps while a bond is broken. From 73 fs on, up to 32 more trials come every four steps while a recoil of B, C, N, O, S, Se, Mo or W that has been torn from its bonds has no moment, or has come back with a high spin (when a lower one is tried), and up to 20 of them every ten steps while a bond is broken and there's no spin. A torn recoil counts as loose. If a trial's state is lower, and the atom or group that gains the moment is loose, that gets the difference back as motion, having been pulled back by too high a state. Otherwise the difference is lost. Whatever comes clear of the slab is taken out of the cell, and its energy is corrected for the rest of its way by calculating it and the slab apart. The run ends 60 fs after the last atom had 1 eV or was on its way out, or at a limit of time or steps. It goes on for up to 510 fs after the hardest collision while a halogen, or a projectile heavier than He, is driven in and most of the energy is potential, since it may then rebound. If a bond has changed, an atom other than H is over 2 Å from its place, or the slab has gained or lost an atom, it's then relaxed with its back held, which is a sudden quench.", "surface": "The slab was cut from a glass that the learned potential PET-MAD-S 1.6 quenched from the melt, and that r²SCAN+rVV10 relaxed to zero stress. Its lower part is held, and the cut bonds there are capped with H or OH. That potential chose which silanols to condense, and annealed the top, and r²SCAN+rVV10 then chose among several forms. This is one patch of 1.5 nm² of one glass, whose sites differ from each other and from other patches'. It has strained small rings, and hollows about 5 Å deep. All that, and any count in its name, describes the surface as it was first made. A further search with nothing added, on learned potentials and then in DFT, found a rearranged form, which is the start here. Its energy against the first, in eV a cell, is -1.62 in r²SCAN+rVV10, -2.00 in RPBE and -1.62 in rev-vdW-DF2. Back bonds broken: 3 Si–O. New ones: 2 Si–O. A real surface needn't have this form. For this impact it was repeated sideways, to 2 times the area. The cell is Si₅₈O₁₂₀H₂₄, over 290 Å², and 11.2 Å thick. Here only 38 atoms count as its back, and the rest are free.", "known_errors": "This is one trajectory, and no yield or mean. The first collision changes smoothly with the aim and the energy, but what leaves and what damage stays can change wholly with a shift of a few tenths of an Å, as a real surface's vibrations would bring. The surface is undamaged, where one under a plasma is soon disordered. The electrons stay in their ground state, so an ion's neutralisation energy and any heating of the electrons are left out. Along the part of its path that lies no more than 1 Å outside the slab, Lindhard and Scharff's formula puts the projectile's loss to them at 0.5 eV (2% of its energy), which is only a rough guide for so slow an atom, and ignores the slab's gap, which should lessen it. The usual cells' sizes and frictions were tested with the learned potential NEP89 and a ZBL repulsion, on 780 impacts of Ar at 25 to 75 eV on 13 surfaces, against cells of about 800 to 1,500 atoms, which for the amorphous ones were wider but no deeper. The projectile's fate was the same in 97%, and the energy that it kept differed by a mean 0.4% of the impact's. Where either cell lost an atom off its top, both lost as many in about 70%. The counts of broken bonds differed by 28% of their mean. This sort of impact hasn't been checked against measurements.", "depths": "Depths count down from the host's top, which is the highest atom of its own elements in the slab at rest, outside any loose molecule, and are negative above that. Bonds are judged by distance.", "first_atoms_near_the_line_of_flight_in_r²SCAN": [{"atom": "O", "depth_Å": 0.0, "off_the_line_by_Å": 0.75, "bonded_to": "1 Si and 1 H", "its_shortest_bond_Å": 0.97, "Bader_charge_e": -1.78}, {"atom": "H", "depth_Å": -0.31, "off_the_line_by_Å": 1.45, "bonded_to": "1 O", "its_shortest_bond_Å": 0.97, "Bader_charge_e": 1.0}, {"atom": "Si", "depth_Å": 1.41, "off_the_line_by_Å": 0.1, "bonded_to": "4 O", "its_shortest_bond_Å": 1.62, "Bader_charge_e": 3.21}, {"atom": "O", "depth_Å": 1.31, "off_the_line_by_Å": 1.71, "bonded_to": "2 Si", "its_shortest_bond_Å": 1.63, "Bader_charge_e": -1.61}], "outcome_in_r²SCAN": "The Ar is reflected, and keeps 3.08 eV (12.3% of its energy). Nothing else leaves within 172 fs. Once relaxed, atoms of the slab that have moved by over 1 Å: 1 O and 4 H (the deepest began 1.5 Å beneath the host's top). The furthest move is 7.29 Å. Bonds between its remaining atoms that are broken: 1 Si–O. New ones: 1 Si–O (1.70 Å).", "the_trajectory_in_r²SCAN": {"fs": 172, "steps": 157, "the_projectile's_greatest_depth_Å": 0.14, "its_closest_approaches_Å": {"H": 1.94, "O": 1.7, "Si": 1.95}, "falls_to_a_lower_electronic_state": ["0.01 eV at 48 fs, of which 0.01 went back into motion"], "what_came_clear": [{"what": "Ar", "through": "the top", "clear_after_fs": 106, "kinetic_energy_far_away_eV": 3.08, "degrees_from_the_normal": 65, "turned_by_degrees": 115, "cost_of_the_rest_of_its_way_when_taken_out_eV": 0.02}], "greatest_kinetic_energy_of_one_of_the_slab's_atoms_eV": {"O": {"in_the_trajectory": 10.87, "from_a_head-on_collision_of_two_free_atoms": 20.42}, "Si": {"in_the_trajectory": 1.09, "from_a_head-on_collision_of_two_free_atoms": 24.24}, "H": {"in_the_trajectory": 0.94, "from_a_head-on_collision_of_two_free_atoms": 2.4}}, "where_the_energy_is_at_the_end_eV": {"the_motion_of_all_that_left": 3.08, "the_motion_of_all_that_stayed": 7.39, "potential_energy": 13.04, "taken_up_by_friction": 1.48, "lost_in_changes_of_electronic_state": 0.27, "lost_by_the_total's_error": -0.27}, "some_steps": {"columns": ["fs", "the projectile's depth, Å", "its kinetic energy, eV", "its nearest atom, Å", "the slab's kinetic energy, eV", "the potential energy, eV"], "rows": [[1.2, -3.23, 25.01, "H 3.26", 0.0, -0.01], [7.1, -2.58, 24.83, "O 2.69", 0.0, 0.16], [13.0, -1.94, 23.22, "O 2.10", 0.07, 1.68], [20.4, -1.23, 14.38, "O 1.70", 3.49, 7.14], [29.1, -0.64, 8.58, "Si 2.20", 12.41, 3.99], [40.0, -0.12, 4.69, "Si 1.95", 11.15, 9.21], [58.6, 0.12, 2.13, "Si 2.25", 12.22, 10.75], [75.6, -0.1, 3.01, "O 2.92", 9.58, 12.56], [91.5, -0.36, 3.11, "O 3.35", 8.57, 13.47], [132.2, null, null, null, 5.86, 15.59]]}}, "the_hardest_collision": {"about": "The step with the greatest force on the projectile, before anything had left. Its potential energy counts from the slab at rest and the projectile far away, and is a single point in each method on r²SCAN's structures.", "fs": 20.4, "depth_Å": -1.23, "nearest_atom": "O", "distance_Å": 1.7, "r²SCAN_force_eV_per_Å": 22.1, "the_projectile's_kinetic_energy_eV": 14.38, "potential_energy_eV": {"r²SCAN": 7.14, "r²SCAN+rVV10": 7.07, "PBEsol": 6.76, "RPBE": 7.45}, "the_methods'_spread": "0.69 eV, which is 3% of the impact's energy"}, "afterwards": {"about": "The slab was relaxed in r²SCAN to forces of 0.06 eV/Å, which can leave a few tenths of an eV of strain. The lasting energy is that of this slab, and of each atom or group that was taken out, relaxed and at rest, over the untouched slab's and the free projectile's. The other methods' are single points on r²SCAN's structures.", "lasting_energy_eV (negative is downhill)": {"r²SCAN": 4.9, "r²SCAN+rVV10": 4.77, "PBEsol": 4.52, "RPBE": 4.98}, "methods_on_its_sign": "they agree", "starting_places_with_no_like_atom_within_1_Å": "1 O and 4 H", "the_furthest_moves_of_over_1_Å": ["O from 0.56 -0.50 0.00 to 4.55 -2.85 -5.63", "H from 0.38 -1.40 0.31 to 3.59 -2.71 -5.57", "H from 4.91 -0.46 -1.52 to 5.04 -2.15 -1.18", "H from 4.10 -3.11 -1.03 to 2.97 -4.36 -0.62", "H from 2.87 0.62 -0.59 to 4.18 0.70 -1.69"]}, "tests": [{"test": "The whole impact again in PBEsol, on the slab relaxed in that at the same lattice", "note": "This one first stopped at 166 fs, and was continued in case a displaced atom had been slow only at its turning point.", "outcome": "The Ar is reflected, and keeps 2.98 eV (11.9% of its energy). Nothing else leaves within 531 fs. Once relaxed, atoms of the slab that have moved by over 1 Å: 1 Si, 3 O and 5 H (the deepest began 2.6 Å beneath the host's top), of which 2 took a like atom's place. The furthest move is 7.04 Å. Bonds between its remaining atoms that are broken: 3 Si–O. New ones: 3 Si–O (1.62 to 1.83 Å).", "the_projectile's_greatest_depth_Å": 0.03, "the_fastest_recoil_eV": 9.52}, {"test": "The whole impact again in RPBE, on the slab relaxed in that at the same lattice", "note": "This one first stopped at 184 fs, and was continued in case a displaced atom had been slow only at its turning point. This one reached its limit at 391 fs, and was continued while something was on its way out, for up to half as long again.", "outcome": "The Ar is reflected, and keeps 3.94 eV (15.8% of its energy). Knocked off the top: H₂O. Once relaxed, atoms of the slab that have moved by over 1 Å: 1 Si and 3 H (the deepest began 1.5 Å beneath the host's top), of which 1 took a like atom's place. The furthest move is 2.30 Å. Bonds between its remaining atoms that are broken: 1 O–H. New ones: 1 Si–O and 1 O–H (1.03 to 1.90 Å).", "the_projectile's_greatest_depth_Å": 0.06, "the_fastest_recoil_eV": 9.51}], "starting_structure": {"about": "36 atoms at and beneath the first contact, relaxed in r²SCAN. All places are in Cartesian Å, with x and y from the aim, and z from the host's top. The line of flight crosses x = y = 0 at z = -1.41.", "cell": [[11.864, 12.041, 0.0], [-12.232, 12.041, 0.0], [0.0, 0.0, 25.2]], "r²SCAN_gap_on_these_k-points_eV": 6.46, "atoms": ["H 0.38 -1.40 0.31", "O 0.56 -0.50 0.00", "H 2.87 0.62 -0.59", "O -3.75 -4.88 -0.82", "H 4.10 -3.11 -1.03", "O 3.66 -3.97 -1.17", "O -1.70 0.16 -1.31", "O 5.47 -1.25 -1.40", "Si -0.09 -0.03 -1.41", "O 3.21 1.00 -1.42", "H 4.91 -0.46 -1.52", "O 0.61 1.39 -1.74", "O -4.21 -0.29 -2.13", "O 2.33 3.41 -2.17", "O -4.77 -2.95 -2.18", "Si 2.08 1.82 -2.28", "Si -5.32 -1.46 -2.42", "Si -2.73 0.17 -2.58", "O 0.20 -1.11 -2.61", "O -3.61 4.03 -2.76", "O -2.60 1.66 -3.19", "Si 2.50 4.62 -3.24", "O -2.23 -0.99 -3.61", "O 1.04 5.09 -3.76", "Si -2.74 3.15 -3.82", "O 2.15 1.46 -3.86", "Si -0.69 -1.38 -3.96", "O -1.33 3.91 -4.12", "O 4.50 0.54 -4.39", "O -0.52 -2.93 -4.40", "Si -0.28 5.00 -4.70", "Si 3.06 0.85 -5.03", "O -0.27 -0.36 -5.15", "Si -1.13 -4.09 -5.37", "O 2.31 -0.47 -5.62", "Si 0.84 -0.31 -6.32"]}, "run_times": ["r²SCAN relaxation in VASP, 2 runs (202 atoms): 3,712 to 4,405 s each on 32 vCPUs (AMD EPYC).", "single points of a free atom or molecule in VASP, in several spin states (r²SCAN) (1 atoms): 32 s on 16 vCPUs (AMD EPYC).", "a leg of a r²SCAN trajectory in VASP, 12 runs (203 atoms): 3,733 to 12,022 s each on 32 vCPUs (AMD EPYC, Intel Xeon).", "r²SCAN relaxation in VASP, after an impact, 3 runs (202 atoms): 1,339 to 18,784 s each on 32 vCPUs (AMD EPYC, Intel Xeon).", "single points in VASP (r²SCAN, r²SCAN+rVV10, PBEsol, RPBE), 3 runs (202 to 203 atoms): 664 to 969 s each on 32 vCPUs (AMD EPYC).", "single points of a free atom or molecule in VASP, in several spin states (r²SCAN, r²SCAN+rVV10, PBEsol, RPBE) (1 atoms): 54 s on 16 vCPUs (AMD EPYC).", "r²SCAN single point in VASP, with Bader's charges by critic2 (202 atoms): 503 s on 32 vCPUs (Intel Xeon).", "PBEsol relaxation in VASP (202 atoms): 2,803 s on 32 vCPUs (Intel Xeon).", "single points of a free atom or molecule in VASP, in several spin states (PBEsol) (1 atoms): 13 s on 16 vCPUs (AMD EPYC).", "a leg of a PBEsol trajectory in VASP, 6 runs (203 atoms): 1,157 to 7,610 s each on 32 vCPUs (AMD EPYC).", "PBEsol relaxation in VASP, after an impact, 3 runs (202 atoms): 1,632 to 4,613 s each on 32 vCPUs (AMD EPYC).", "RPBE relaxation in VASP, 2 runs (202 atoms): 908 to 3,643 s each on 32 vCPUs (AMD EPYC, Intel Xeon).", "single points of a free atom or molecule in VASP, in several spin states (RPBE), 2 runs (1 to 3 atoms): 24 to 33 s each on 16 vCPUs (AMD EPYC).", "a leg of a RPBE trajectory in VASP, 9 runs (203 atoms): 821 to 7,763 s each on 32 vCPUs (AMD EPYC, Intel Xeon).", "RPBE relaxation in VASP, after an impact, 3 runs (199 to 202 atoms): 568 to 3,884 s each on 32 vCPUs (AMD EPYC, Intel Xeon)."]}